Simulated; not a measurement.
{"formula": "YPt2Al", "space_group": "Pnma", "property": "electric field gradients and quadrupole couplings", "method": {"name": "r²SCAN", "program": "dft", "known_error": "These runs use's own PAW data, which differ from the ground state's."}, "notes": ["The gradients are for atoms at rest. Vzz is the tensor's principal value of largest size. A coupling is the size of eQVzz/h, for the isotope's tabulated quadrupole moment Q (Stone, IAEA, INDC(NDS)-0833, 2021).", "Spin–orbit coupling is left out, which can move the gradients at and beside Pt. In our tests it moved some heavy elements' by next to nothing, and Bi's in Bi₂Se₃ by over half.", "We haven't compared a gradient at Pt with measurement, so the known error doesn't cover it."], "caution": "Some of these results are doubtful; see the notes after them.", "structure": {"cell": {"a": 7.252, "b": 7.034, "c": 5.704}, "sites": [["Y", "4c", 0.0256, 0.25, 0.1486], ["Pt", "8d", 0.1843, 0.0513, 0.5865], ["Al", "4c", 0.3847, 0.25, 0.8553]], "relaxed_in": "r²SCAN", "starting_structure": "a calculated one from the Alexandria database"}, "values": {"sites": {"Y": {"Vzz_1e21_V_per_m2": -4.32, "asymmetry": 0.19}, "Pt": {"Vzz_1e21_V_per_m2": -20.5, "asymmetry": 0.61, "Vzz_axis": "at 40° to its shortest bond (to Al)"}, "Al": {"Vzz_1e21_V_per_m2": 2.01, "asymmetry": 0.08, "isotope": "27Al", "quadrupole_coupling_size_MHz": 7.12, "highest_NQR_line_MHz": 2.13}}}, "ground_state": {"method": "r²SCAN", "program": "dft", "energy_above_hull_meV_per_atom": 40, "magnetic_order": "none"}, "notes_on_the_results": {"notes": ["By Löwdin's projections in the DFT code, Pt's d orbitals hold 9.06 electrons, and dxy + dx²−y² − (dxz + dyz)/2 − dz² is +0.07, with z along the axis of Vzz. These counts move charge from anions to cations, so they compare only between sites with like neighbours, and to about 0.03 electron. A positive imbalance makes Vzz more positive, but uneven p orbitals, which aren't counted, often outweigh it.", "The gradient at Pt is what is left of large parts that cancel.", "At Y and Al, a coarser mesh of k-points may change the gradient by up to a quarter, or by 0.04 × 10²¹ V/m² where it is small.", "The remaining notes are on the crystal's structure and ground state.", "Another structure of this formula, one built by analogy with a form of YPd₂Al, in space group P6_3/mmc, lies 21 meV per atom below the crystal."]}, "run_times": {"this_property": ["r²SCAN single point with electric field gradients (16 atoms, 672 k-points): 3.7 min on 4 vCPUs (Intel Xeon).", "r²SCAN single point with electric field gradients on a coarser k-mesh as a check (16 atoms, 300 k-points): 33 s on 4 vCPUs (Intel Xeon).", "r²SCAN single point (16 atoms, 300 k-points): 31 s on 16 vCPUs (Intel Xeon).", "Together these used 25 vCPU-minutes."]}}